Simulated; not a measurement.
{"formula": "U2Ru3Be", "space_group": "R-3m", "property": "magnetic ground state among collinear orders", "method": {"name": "r²SCAN", "program": "dft", "known_error": "On compounds of Ce, Yb and the actinides in our tests, it told rightly whether a magnet has a net moment or is an antiferromagnet in 29 of 41, and gave moments to 30 of 43 that have no magnetic order. Its competing phases and elements may have used any of our builds. Put on one zero, their energies agreed within 0.13 meV per atom in nine of ten, but about one magnetic run in fifty ended in another state."}, "notes": ["The moments are spins alone, and a site's is that within a sphere whose radius is about 0.4 of its atom's shortest bond.", "The values with spin–orbit coupling rest on a further run, with no atom moved and the spins started along c. All the others leave it out. A small change in an actinide's spin doesn't show that the coupling matters little.", "The polarisation is averaged over about 0.1 eV.", "A partly filled 5f shell has several states in r²SCAN, and a calculation can end in one that is up to 0.1 eV per atom above the lowest, with another gap and another ranking of the magnetic orders. In our tests, r²SCAN's volumes for metals with moments on uranium ran from 4% too small to 7% too large.", "The moments on uranium are the spins alone, without the orbital moment, which opposes the spin and is usually as large or larger. The real moments on uranium, and their order, may be quite different, and in many such metals they vanish.", "The fillings of the 5f orbitals in these states weren't compared, so some of the difference between them may not be a coupling of the spins.", "DFT can miss strong correlation in the 5f bands of uranium, so the real states at the Fermi level may be quite different.", "r²SCAN can give a metal moments that are too large, or that the real one lacks, and can choose the wrong order."], "caution": "Some of these results are doubtful; see the notes after them.", "structure": {"cell": {"a": 5.531, "c": 10.744}, "sites": [["U", "6c", 0, 0, 0.3695], ["Ru", "9d", 0.5, 0, 0.5], ["Be", "3a", 0, 0, 0]], "relaxed_in": "r²SCAN", "starting_structure": "a calculated one from the Alexandria database"}, "values": {"magnetic_order": "ferromagnetic", "kind_of_order_is_decided_in_this_method": true, "net_moment_μB_per_formula_unit": 2.36, "magnetisation_T": 0.29, "site_moments_μB": {"U": 1.29, "Ru": -0.25}, "spin_polarisation_at_fermi_level_percent": 46, "with_spin_orbit": {"sizes_of_spin_moments_μB": {"U": 1.07, "Ru": 0.19}, "net_spin_moment_μB_per_formula_unit": 2.03}, "without_it_on_the_same_k_points": {"sizes_of_spin_moments_μB": {"U": 1.3, "Ru": 0.25}, "net_spin_moment_μB_per_formula_unit": 2.41}, "list_of_orders": [{"order": "parallel spins", "energy_meV_per_magnetic_atom": 0}, {"order": "spins opposed in all of the U–U pairs at 2.80 Å and none at 3.29 Å (1.0 μB on U)", "energy_meV_per_magnetic_atom": 23}, {"order": "spins opposed in half of the U–U pairs at 2.80 Å and 1/6 at 3.29 Å", "energy_meV_per_magnetic_atom": 29}, {"order": "spins opposed in none of the U–U pairs at 2.80 Å and 1/3 at 3.29 Å", "energy_meV_per_magnetic_atom": 33}]}, "ground_state": {"method": "r²SCAN", "program": "dft", "energy_above_hull_meV_per_atom": 16}, "notes_on_the_results": {"notes": ["By their coarse meshes of k-points, the list's energies can be several meV off.", "The opposed moments on Ru are too small to count in the order's name, and over 0.5 μB they would make it ferrimagnetic.", "This is the lowest state found from 11 collinear starts. The list's distances and energies, per U, are from rougher runs with fewer k-points, on the structure relaxed from parallel spins. With the two compared states relaxed and with the full k-points, the best other state lies 21 meV per U higher. The list leaves out further states, from +40 up."]}}